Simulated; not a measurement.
{"formula": "SrCaAg", "space_group": "C2/m", "property": "Bader charges", "method": {"name": "r²SCAN, with Bader's analysis of the density", "program": "our DFT code", "known_error": "In our tests on over 100 crystals, our DFT code's and VASP's mean charges of an element differed by 0.01 e in the median, and by about 0.3 e at most, in perchlorates, where our DFT code's match a calculation with all the electrons."}, "notes": ["A Bader charge is not an oxidation state: in a salt it's usually smaller, and in an alloy it also counts how the atoms share the space.", "Our own script averages the atoms' charges, and gives any maximum of the density on a bond between two like atoms of a non-metal or metalloid to those atoms.", "Electrons between the atoms, as in an electride, count as an atom's unless the density has a maximum there."], "caution": "The crystal's structure or ground state is in some doubt; see the notes after the results.", "values": {"mean_charges_e": {"Sr": 1.03, "Ca": 0.83, "Ag": -1.86}, "mean_basin_volumes_Å3": {"Sr": 28.0, "Ca": 27.7, "Ag": 46.7}}, "structure": {"cell": {"a": 14.475, "b": 3.84, "c": 7.65, "beta": 105.6}, "sites": [["Sr", "4i", 0.1329, 0, 0.0695], ["Ca", "4i", 0.1343, 0, 0.5654], ["Ag", "4i", 0.4982, 0, 0.2765]], "relaxed_in": "r²SCAN", "starting_structure": "a calculated one from the Alexandria database"}, "ground_state": {"method": "r²SCAN", "program": "our DFT code", "energy_above_hull_meV_per_atom": 49, "magnetic_order": "none"}, "notes_on_the_results": {"notes": ["The remaining notes are on the crystal's structure and ground state.", "Another structure of this formula, one built by analogy with a form of SrAgHg, in space group Pnma, lies 39 meV per atom below the crystal."]}, "run_times": {"this_property": ["Our DFT code, r²SCAN single point with Bader charges (6 atoms, 525 k-points): 14 s on 16 vCPUs (Intel Xeon)."]}}